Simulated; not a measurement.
{"series": "Ge in place of B at the dislocations of BAs", "what_changes": "the dislocation", "about": "These values are gathered from the members' own records, and the series may have further members that aren't given here. A pair of members is compared in the methods that have both. The methods disagree on it if two put it in opposite orders, each by more than any stated margin, and it's otherwise too close to tell if one is within that margin. Signs are counted likewise. A percentage is null where the mean size is within the margin. Agreement between methods doesn't show that they're right.", "quantities": [{"quantity": "the binding energy at the best place found, with the Fermi level at mid-gap unless a note says otherwise, in eV (positive for attraction)", "methods_and_checks": ["Plane-wave PAW DFT, on periodic arrays of dislocations 1 to 4 nm apart. r²SCAN relaxed the structures, and the other methods are single points. This kind of calculation missed its small check against measurements. In Si, r²SCAN binds neutral O 44% and neutral B 90% more strongly than measured, and neutral Au 53% more weakly, though measurements average over sites. A weaker check of sites, mostly against images of nitride alloys, passed with 9 of 10: in eight cases in GaN, AlN and diamond (four from one experiment) r²SCAN puts the solute on the observed side of the core, as its size alone would, and in GaN it picks the dislocation that gathers more Al, but not the one that gathers more Mg. Binding energies in other hosts, and the charge levels, are unchecked."], "members": [{"member": "90° Shockley partial (As core; double period)", "note": "Its charge is −1 at the core and +1 in the perfect crystal. Its Fermi level is 15% of the way up the gap. Its record lists doubts."}, {"member": "90° Shockley partial (B core; double period)", "note": "Its charge is +1 at the core and +1 in the perfect crystal. In r²SCAN the clean cell would itself take up charge at that Fermi level, so the neutral line isn't the true reference there. Its record lists other doubts.", "r²SCAN": 1.56, "HSE06": 1.62, "dielectric-dependent r²SCAN hybrid": 1.6}, {"member": "30° Shockley partial (As core)", "note": "Its charge is −1 at the core and +1 in the perfect crystal. In r²SCAN the clean cell would itself take up charge at that Fermi level, so the neutral line isn't the true reference there. Its record lists other doubts.", "r²SCAN": 0.9, "HSE06": 0.69, "dielectric-dependent r²SCAN hybrid": 0.83}, {"member": "30° Shockley partial (B core)", "note": "Its charge is +1 at the core and +1 in the perfect crystal. In r²SCAN the clean cell would itself take up charge at that Fermi level, so the neutral line isn't the true reference there. Its record lists other doubts.", "r²SCAN": 0.98, "HSE06": 1.01, "dielectric-dependent r²SCAN hybrid": 1.0}]}]}